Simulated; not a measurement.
{"series": "A free film of ZrO2, 6 layers of cations thick, with 4 in each, at its crystal's own lattice, doped with 1 × (1 Hf for Zr) in the cell", "what_changes": "the phase and its face", "about": "These values are gathered from the members' own records, and the series may have further members that aren't given here. A pair of members is compared in the methods that have both. The methods disagree on it if two put it in opposite orders, each by more than any stated margin, and it's otherwise too close to tell if one is within that margin. Signs are counted likewise. A percentage is null where the mean size is within the margin. Agreement between methods doesn't show that they're right.", "quantities": [{"quantity": "the segregation energy from the middle to the top layer, in eV for each atom of the first-named dopant", "methods_and_checks": ["Single points, in VASP unless another code is named, on r²SCAN+rVV10 structures that the learned potential PET-MAD searched, at 0 K with static nuclei. One-shot HSE06 is HSE06's energy and levels on r²SCAN+rVV10's orbitals, without self-consistency. Each member is in the lowest form that was found to keep its phase and its dopants' depth, and their sites in those needn't be alike. r²SCAN+rVV10's segregation energies, against 4 estimated from annealed surfaces (Y in ZrO2 and Al2O3, Ca in MgO and Mg in Al2O3): 143% off on average (our mark is 50%), and 3 are too large in size; 4 of 4 have the right sign. This missed our marks. Their trends across dopants, and the solution energies, are unchecked. A search with twice the effort, from another seed, found a lower form, by over 0.05 eV a cell, in 3 of 35 of the dopants' depths that keep their phase. The largest gain was 1.05 eV a cell, or 70% of their mean solution energy."], "members": [{"member": "monoclinic (P2₁/c), (-111)", "r²SCAN+rVV10": 0.074, "r²SCAN": 0.069, "PBEsol": 0.06, "LDA": 0.06, "one-shot HSE06": 0.054}, {"member": "monoclinic (P2₁/c), (001)", "note": "Its record lists doubts.", "r²SCAN+rVV10": 0.07, "r²SCAN": 0.058, "PBEsol": 0.066, "LDA": 0.066, "one-shot HSE06": 0.043}, {"member": "polar orthorhombic (Pca2₁), (001), with 2 × (OH⁻ added on the polarisation's positive face and H⁺ added on its negative one)", "note": "Its top is the polarisation's negative face.", "r²SCAN+rVV10": 0.051, "r²SCAN": 0.043, "PBEsol": 0.03, "LDA": 0.02, "one-shot HSE06": 0.021}, {"member": "polar orthorhombic (Pca2₁), (100)", "note": "Its record lists doubts.", "r²SCAN+rVV10": 0.087, "r²SCAN": 0.075, "PBEsol": 0.077, "LDA": 0.082, "one-shot HSE06": 0.061}, {"member": "tetragonal (P4₂/nmc), (101)", "r²SCAN+rVV10": 0.112, "r²SCAN": 0.104, "PBEsol": 0.078, "LDA": 0.072, "one-shot HSE06": 0.078}], "agreement": {"margin": 0.03, "all methods": {"on_each_member's_sign": {"agree": 4, "disagree": 0, "too_close_to_tell": 1}, "on_each_pair's_order": {"agree": 2, "disagree": 0, "too_close_to_tell": 8}}, "r²SCAN against r²SCAN+rVV10": {"on_each_member's_sign": {"agree": 5, "disagree": 0}, "on_each_pair's_order": {"agree": 4, "disagree": 0, "too_close_to_tell": 6}, "mean_difference": -0.009, "mean_absolute_difference_as_percent_of_the_mean_size": 11.4, "mean_absolute_difference_in_changes_between_members_as_percent_of_their_mean_size": null}, "PBEsol against r²SCAN+rVV10": {"on_each_member's_sign": {"agree": 4, "disagree": 0, "too_close_to_tell": 1}, "on_each_pair's_order": {"agree": 2, "disagree": 0, "too_close_to_tell": 8}, "mean_difference": -0.0166, "mean_absolute_difference_as_percent_of_the_mean_size": 21.1, "mean_absolute_difference_in_changes_between_members_as_percent_of_their_mean_size": null}, "LDA against r²SCAN+rVV10": {"on_each_member's_sign": {"agree": 4, "disagree": 0, "too_close_to_tell": 1}, "on_each_pair's_order": {"agree": 2, "disagree": 0, "too_close_to_tell": 8}, "mean_difference": -0.0188, "mean_absolute_difference_as_percent_of_the_mean_size": 23.9, "mean_absolute_difference_in_changes_between_members_as_percent_of_their_mean_size": null}, "one-shot HSE06 against r²SCAN+rVV10": {"on_each_member's_sign": {"agree": 4, "disagree": 0, "too_close_to_tell": 1}, "on_each_pair's_order": {"agree": 3, "disagree": 0, "too_close_to_tell": 7}, "mean_difference": -0.0274, "mean_absolute_difference_as_percent_of_the_mean_size": 34.8, "mean_absolute_difference_in_changes_between_members_as_percent_of_their_mean_size": null}}}, {"quantity": "the segregation energy from the middle to the second layer, in eV for each atom of the first-named dopant", "methods_and_checks": ["Single points, in VASP unless another code is named, on r²SCAN+rVV10 structures that the learned potential PET-MAD searched, at 0 K with static nuclei. One-shot HSE06 is HSE06's energy and levels on r²SCAN+rVV10's orbitals, without self-consistency. Each member is in the lowest form that was found to keep its phase and its dopants' depth, and their sites in those needn't be alike. r²SCAN+rVV10's segregation energies, against 4 estimated from annealed surfaces (Y in ZrO2 and Al2O3, Ca in MgO and Mg in Al2O3): 143% off on average (our mark is 50%), and 3 are too large in size; 4 of 4 have the right sign. This missed our marks. Their trends across dopants, and the solution energies, are unchecked. A search with twice the effort, from another seed, found a lower form, by over 0.05 eV a cell, in 3 of 35 of the dopants' depths that keep their phase. The largest gain was 1.05 eV a cell, or 70% of their mean solution energy."], "members": [{"member": "monoclinic (P2₁/c), (-111)", "r²SCAN+rVV10": -0.007, "r²SCAN": -0.001, "PBEsol": -0.002, "LDA": -0.008, "one-shot HSE06": 0.006}, {"member": "monoclinic (P2₁/c), (001)", "note": "Its record lists doubts.", "r²SCAN+rVV10": -0.026, "r²SCAN": -0.025, "PBEsol": -0.021, "LDA": -0.029, "one-shot HSE06": -0.023}, {"member": "polar orthorhombic (Pca2₁), (100)", "note": "Its record lists doubts.", "r²SCAN+rVV10": 0.014, "r²SCAN": 0.011, "PBEsol": 0.013, "LDA": 0.018, "one-shot HSE06": 0.011}, {"member": "tetragonal (P4₂/nmc), (101)", "r²SCAN+rVV10": -0.007, "r²SCAN": -0.008, "PBEsol": -0.008, "LDA": -0.012, "one-shot HSE06": -0.009}], "agreement": {"margin": 0.03, "all methods": {"on_each_member's_sign": {"agree": 0, "disagree": 0, "too_close_to_tell": 4}, "on_each_pair's_order": {"agree": 1, "disagree": 0, "too_close_to_tell": 5}}, "r²SCAN against r²SCAN+rVV10": {"on_each_member's_sign": {"agree": 0, "disagree": 0, "too_close_to_tell": 4}, "on_each_pair's_order": {"agree": 1, "disagree": 0, "too_close_to_tell": 5}, "mean_difference": 0.00075, "mean_absolute_difference_as_percent_of_the_mean_size": null, "mean_absolute_difference_in_changes_between_members_as_percent_of_their_mean_size": null}, "PBEsol against r²SCAN+rVV10": {"on_each_member's_sign": {"agree": 0, "disagree": 0, "too_close_to_tell": 4}, "on_each_pair's_order": {"agree": 1, "disagree": 0, "too_close_to_tell": 5}, "mean_difference": 0.002, "mean_absolute_difference_as_percent_of_the_mean_size": null, "mean_absolute_difference_in_changes_between_members_as_percent_of_their_mean_size": null}, "LDA against r²SCAN+rVV10": {"on_each_member's_sign": {"agree": 0, "disagree": 0, "too_close_to_tell": 4}, "on_each_pair's_order": {"agree": 1, "disagree": 0, "too_close_to_tell": 5}, "mean_difference": -0.00125, "mean_absolute_difference_as_percent_of_the_mean_size": null, "mean_absolute_difference_in_changes_between_members_as_percent_of_their_mean_size": null}, "one-shot HSE06 against r²SCAN+rVV10": {"on_each_member's_sign": {"agree": 0, "disagree": 0, "too_close_to_tell": 4}, "on_each_pair's_order": {"agree": 1, "disagree": 0, "too_close_to_tell": 5}, "mean_difference": 0.00275, "mean_absolute_difference_as_percent_of_the_mean_size": null, "mean_absolute_difference_in_changes_between_members_as_percent_of_their_mean_size": null}}}, {"quantity": "the segregation energy from the second to the top layer, in eV for each atom of the first-named dopant", "methods_and_checks": ["Single points, in VASP unless another code is named, on r²SCAN+rVV10 structures that the learned potential PET-MAD searched, at 0 K with static nuclei. One-shot HSE06 is HSE06's energy and levels on r²SCAN+rVV10's orbitals, without self-consistency. Each member is in the lowest form that was found to keep its phase and its dopants' depth, and their sites in those needn't be alike. r²SCAN+rVV10's segregation energies, against 4 estimated from annealed surfaces (Y in ZrO2 and Al2O3, Ca in MgO and Mg in Al2O3): 143% off on average (our mark is 50%), and 3 are too large in size; 4 of 4 have the right sign. This missed our marks. Their trends across dopants, and the solution energies, are unchecked. A search with twice the effort, from another seed, found a lower form, by over 0.05 eV a cell, in 3 of 35 of the dopants' depths that keep their phase. The largest gain was 1.05 eV a cell, or 70% of their mean solution energy."], "members": [{"member": "monoclinic (P2₁/c), (-111)", "r²SCAN+rVV10": 0.081, "r²SCAN": 0.07, "PBEsol": 0.063, "LDA": 0.068, "one-shot HSE06": 0.048}, {"member": "monoclinic (P2₁/c), (001)", "note": "Its record lists doubts.", "r²SCAN+rVV10": 0.096, "r²SCAN": 0.083, "PBEsol": 0.087, "LDA": 0.094, "one-shot HSE06": 0.065}, {"member": "polar orthorhombic (Pca2₁), (100)", "note": "Its record lists doubts.", "r²SCAN+rVV10": 0.073, "r²SCAN": 0.064, "PBEsol": 0.064, "LDA": 0.064, "one-shot HSE06": 0.05}, {"member": "tetragonal (P4₂/nmc), (101)", "r²SCAN+rVV10": 0.119, "r²SCAN": 0.112, "PBEsol": 0.086, "LDA": 0.083, "one-shot HSE06": 0.087}], "agreement": {"margin": 0.03, "all methods": {"on_each_member's_sign": {"agree": 4, "disagree": 0}, "on_each_pair's_order": {"agree": 0, "disagree": 0, "too_close_to_tell": 6}}, "r²SCAN against r²SCAN+rVV10": {"on_each_member's_sign": {"agree": 4, "disagree": 0}, "on_each_pair's_order": {"agree": 2, "disagree": 0, "too_close_to_tell": 4}, "mean_difference": -0.01, "mean_absolute_difference_as_percent_of_the_mean_size": 10.8, "mean_absolute_difference_in_changes_between_members_as_percent_of_their_mean_size": null}, "PBEsol against r²SCAN+rVV10": {"on_each_member's_sign": {"agree": 4, "disagree": 0}, "on_each_pair's_order": {"agree": 0, "disagree": 0, "too_close_to_tell": 6}, "mean_difference": -0.0173, "mean_absolute_difference_as_percent_of_the_mean_size": 18.7, "mean_absolute_difference_in_changes_between_members_as_percent_of_their_mean_size": null}, "LDA against r²SCAN+rVV10": {"on_each_member's_sign": {"agree": 4, "disagree": 0}, "on_each_pair's_order": {"agree": 0, "disagree": 0, "too_close_to_tell": 6}, "mean_difference": -0.015, "mean_absolute_difference_as_percent_of_the_mean_size": 16.3, "mean_absolute_difference_in_changes_between_members_as_percent_of_their_mean_size": null}, "one-shot HSE06 against r²SCAN+rVV10": {"on_each_member's_sign": {"agree": 4, "disagree": 0}, "on_each_pair's_order": {"agree": 2, "disagree": 0, "too_close_to_tell": 4}, "mean_difference": -0.0297, "mean_absolute_difference_as_percent_of_the_mean_size": 32.2, "mean_absolute_difference_in_changes_between_members_as_percent_of_their_mean_size": null}}}, {"quantity": "the solution energy in the middle, against the dopants' and the host's own compounds, in eV for each atom of the first-named dopant", "methods_and_checks": ["Single points, in VASP unless another code is named, on r²SCAN+rVV10 structures that the learned potential PET-MAD searched, at 0 K with static nuclei. One-shot HSE06 is HSE06's energy and levels on r²SCAN+rVV10's orbitals, without self-consistency. Each member is in the lowest form that was found to keep its phase and its dopants' depth, and their sites in those needn't be alike. r²SCAN+rVV10's segregation energies, against 4 estimated from annealed surfaces (Y in ZrO2 and Al2O3, Ca in MgO and Mg in Al2O3): 143% off on average (our mark is 50%), and 3 are too large in size; 4 of 4 have the right sign. This missed our marks. Their trends across dopants, and the solution energies, are unchecked. A search with twice the effort, from another seed, found a lower form, by over 0.05 eV a cell, in 3 of 35 of the dopants' depths that keep their phase. The largest gain was 1.05 eV a cell, or 70% of their mean solution energy."], "members": [{"member": "monoclinic (P2₁/c), (-111)", "r²SCAN+rVV10": 0.009, "r²SCAN": 0.004, "PBEsol": 0.008, "LDA": 0.017, "one-shot HSE06": 0.004}, {"member": "monoclinic (P2₁/c), (001)", "note": "Its record lists doubts.", "r²SCAN+rVV10": 0.024, "r²SCAN": 0.018, "PBEsol": 0.02, "LDA": 0.036, "one-shot HSE06": 0.02}, {"member": "polar orthorhombic (Pca2₁), (001), with 2 × (OH⁻ added on the polarisation's positive face and H⁺ added on its negative one)", "note": "Its top is the polarisation's negative face.", "r²SCAN+rVV10": 0.008, "r²SCAN": 0.003, "PBEsol": 0.009, "LDA": 0.027, "one-shot HSE06": 0.008}, {"member": "polar orthorhombic (Pca2₁), (100)", "note": "Its record lists doubts.", "r²SCAN+rVV10": 0.025, "r²SCAN": 0.023, "PBEsol": 0.02, "LDA": 0.028, "one-shot HSE06": 0.024}, {"member": "tetragonal (P4₂/nmc), (101)", "r²SCAN+rVV10": 0.074, "r²SCAN": 0.069, "PBEsol": 0.062, "LDA": 0.08, "one-shot HSE06": 0.063}], "agreement": {"margin": 0.03, "all methods": {"on_each_member's_sign": {"agree": 1, "disagree": 0, "too_close_to_tell": 4}, "on_each_pair's_order": {"agree": 4, "disagree": 0, "too_close_to_tell": 6}}, "r²SCAN against r²SCAN+rVV10": {"on_each_member's_sign": {"agree": 1, "disagree": 0, "too_close_to_tell": 4}, "on_each_pair's_order": {"agree": 4, "disagree": 0, "too_close_to_tell": 6}, "mean_difference": -0.0046, "mean_absolute_difference_as_percent_of_the_mean_size": null, "mean_absolute_difference_in_changes_between_members_as_percent_of_their_mean_size": null}, "PBEsol against r²SCAN+rVV10": {"on_each_member's_sign": {"agree": 1, "disagree": 0, "too_close_to_tell": 4}, "on_each_pair's_order": {"agree": 4, "disagree": 0, "too_close_to_tell": 6}, "mean_difference": -0.0042, "mean_absolute_difference_as_percent_of_the_mean_size": null, "mean_absolute_difference_in_changes_between_members_as_percent_of_their_mean_size": null}, "LDA against r²SCAN+rVV10": {"on_each_member's_sign": {"agree": 1, "disagree": 0, "too_close_to_tell": 4}, "on_each_pair's_order": {"agree": 4, "disagree": 0, "too_close_to_tell": 6}, "mean_difference": 0.0096, "mean_absolute_difference_as_percent_of_the_mean_size": null, "mean_absolute_difference_in_changes_between_members_as_percent_of_their_mean_size": null}, "one-shot HSE06 against r²SCAN+rVV10": {"on_each_member's_sign": {"agree": 1, "disagree": 0, "too_close_to_tell": 4}, "on_each_pair's_order": {"agree": 4, "disagree": 0, "too_close_to_tell": 6}, "mean_difference": -0.0042, "mean_absolute_difference_as_percent_of_the_mean_size": null, "mean_absolute_difference_in_changes_between_members_as_percent_of_their_mean_size": null}}}, {"quantity": "the solution energy in the top layer, against the dopants' and the host's own compounds, in eV for each atom of the first-named dopant", "methods_and_checks": ["Single points, in VASP unless another code is named, on r²SCAN+rVV10 structures that the learned potential PET-MAD searched, at 0 K with static nuclei. One-shot HSE06 is HSE06's energy and levels on r²SCAN+rVV10's orbitals, without self-consistency. Each member is in the lowest form that was found to keep its phase and its dopants' depth, and their sites in those needn't be alike. r²SCAN+rVV10's segregation energies, against 4 estimated from annealed surfaces (Y in ZrO2 and Al2O3, Ca in MgO and Mg in Al2O3): 143% off on average (our mark is 50%), and 3 are too large in size; 4 of 4 have the right sign. This missed our marks. Their trends across dopants, and the solution energies, are unchecked. A search with twice the effort, from another seed, found a lower form, by over 0.05 eV a cell, in 3 of 35 of the dopants' depths that keep their phase. The largest gain was 1.05 eV a cell, or 70% of their mean solution energy."], "members": [{"member": "monoclinic (P2₁/c), (-111)", "r²SCAN+rVV10": 0.083, "r²SCAN": 0.073, "PBEsol": 0.068, "LDA": 0.078, "one-shot HSE06": 0.058}, {"member": "monoclinic (P2₁/c), (001)", "note": "Its record lists doubts.", "r²SCAN+rVV10": 0.094, "r²SCAN": 0.076, "PBEsol": 0.085, "LDA": 0.102, "one-shot HSE06": 0.063}, {"member": "polar orthorhombic (Pca2₁), (001), with 2 × (OH⁻ added on the polarisation's positive face and H⁺ added on its negative one)", "note": "Its top is the polarisation's negative face.", "r²SCAN+rVV10": 0.059, "r²SCAN": 0.045, "PBEsol": 0.038, "LDA": 0.047, "one-shot HSE06": 0.029}, {"member": "polar orthorhombic (Pca2₁), (100)", "note": "Its record lists doubts.", "r²SCAN+rVV10": 0.112, "r²SCAN": 0.097, "PBEsol": 0.098, "LDA": 0.11, "one-shot HSE06": 0.085}, {"member": "tetragonal (P4₂/nmc), (101)", "r²SCAN+rVV10": 0.185, "r²SCAN": 0.173, "PBEsol": 0.14, "LDA": 0.151, "one-shot HSE06": 0.142}], "agreement": {"margin": 0.03, "all methods": {"on_each_member's_sign": {"agree": 4, "disagree": 0, "too_close_to_tell": 1}, "on_each_pair's_order": {"agree": 6, "disagree": 0, "too_close_to_tell": 4}}, "r²SCAN against r²SCAN+rVV10": {"on_each_member's_sign": {"agree": 5, "disagree": 0}, "on_each_pair's_order": {"agree": 6, "disagree": 0, "too_close_to_tell": 4}, "mean_difference": -0.0138, "mean_absolute_difference_as_percent_of_the_mean_size": 12.9, "mean_absolute_difference_in_changes_between_members_as_percent_of_their_mean_size": 6.8}, "PBEsol against r²SCAN+rVV10": {"on_each_member's_sign": {"agree": 5, "disagree": 0}, "on_each_pair's_order": {"agree": 6, "disagree": 0, "too_close_to_tell": 4}, "mean_difference": -0.0208, "mean_absolute_difference_as_percent_of_the_mean_size": 19.5, "mean_absolute_difference_in_changes_between_members_as_percent_of_their_mean_size": 28.1}, "LDA against r²SCAN+rVV10": {"on_each_member's_sign": {"agree": 5, "disagree": 0}, "on_each_pair's_order": {"agree": 6, "disagree": 0, "too_close_to_tell": 4}, "mean_difference": -0.009, "mean_absolute_difference_as_percent_of_the_mean_size": 11.4, "mean_absolute_difference_in_changes_between_members_as_percent_of_their_mean_size": 33.5}, "one-shot HSE06 against r²SCAN+rVV10": {"on_each_member's_sign": {"agree": 4, "disagree": 0, "too_close_to_tell": 1}, "on_each_pair's_order": {"agree": 6, "disagree": 0, "too_close_to_tell": 4}, "mean_difference": -0.0312, "mean_absolute_difference_as_percent_of_the_mean_size": 29.3, "mean_absolute_difference_in_changes_between_members_as_percent_of_their_mean_size": 14.2}}}, {"quantity": "the change in the top's vacuum level over the bottom's, with the dopants in the top layer, in eV", "methods_and_checks": [{"for": ["monoclinic (P2₁/c), (-111)", "monoclinic (P2₁/c), (001)", "polar orthorhombic (Pca2₁), (100)", "tetragonal (P4₂/nmc), (101)"], "about": "Single points, in VASP unless another code is named, on r²SCAN+rVV10 structures that the learned potential PET-MAD searched, at 0 K with static nuclei. One-shot HSE06 is HSE06's energy and levels on r²SCAN+rVV10's orbitals, without self-consistency. Each member is in the lowest form that was found to keep its phase and its dopants' depth, and their sites in those needn't be alike. It hasn't been checked against measurements. A search with twice the effort, from another seed, found a lower form, by over 0.05 eV a cell, in 3 of 35 of the dopants' depths that keep their phase. The largest gain was 1.05 eV a cell, or 70% of their mean solution energy. A doped film often has several nearly tied forms, and which is lowest can change the vacuum's step by 1 eV, or as much as its whole size."}, {"for": ["polar orthorhombic (Pca2₁), (001), with 2 × (OH⁻ added on the polarisation's positive face and H⁺ added on its negative one)"], "about": "Single points, in VASP unless another code is named, on r²SCAN+rVV10 structures that the learned potential PET-MAD searched, at 0 K with static nuclei. One-shot HSE06 is HSE06's energy and levels on r²SCAN+rVV10's orbitals, without self-consistency. Each member is in the lowest form that was found to keep its phase and its dopants' depth, and their sites in those needn't be alike. It hasn't been checked against measurements. A search with twice the effort, from another seed, found a lower form, by over 0.05 eV a cell, in 3 of 35 of the dopants' depths that keep their phase. The largest gain was 1.05 eV a cell, or 70% of their mean solution energy. With hydrogen on the faces, the levels depend on which of several nearly tied arrangements is lowest. In 33 of our first 94 watered films with several forms, those within 0.1 eV of each other differed by over 0.5 eV in the vacuum's step, and by up to 1.9 eV, or 30% of an ionisation energy. A doped film often has several nearly tied forms, and which is lowest can change the vacuum's step by 1 eV, or as much as its whole size."}], "members": [{"member": "monoclinic (P2₁/c), (-111)", "r²SCAN+rVV10": 0.05, "r²SCAN": 0.05, "PBEsol": 0.05, "LDA": 0.05}, {"member": "monoclinic (P2₁/c), (001)", "note": "Its record lists doubts. ", "r²SCAN+rVV10": 0.04, "r²SCAN": 0.04, "PBEsol": 0.04, "LDA": 0.04}, {"member": "polar orthorhombic (Pca2₁), (001), with 2 × (OH⁻ added on the polarisation's positive face and H⁺ added on its negative one)", "note": "Its top is the polarisation's negative face.", "r²SCAN+rVV10": 0.01, "r²SCAN": 0.01, "PBEsol": 0.0, "LDA": 0.01}, {"member": "polar orthorhombic (Pca2₁), (100)", "note": "Its record lists doubts.", "r²SCAN+rVV10": 0.05, "r²SCAN": 0.05, "PBEsol": 0.04, "LDA": 0.04}, {"member": "tetragonal (P4₂/nmc), (101)", "r²SCAN+rVV10": 0.05, "r²SCAN": 0.04, "PBEsol": 0.04, "LDA": 0.04}], "agreement": {"margin": 0.05, "all methods": {"on_each_member's_sign": {"agree": 0, "disagree": 0, "too_close_to_tell": 5}, "on_each_pair's_order": {"agree": 0, "disagree": 0, "too_close_to_tell": 10}}, "r²SCAN against r²SCAN+rVV10": {"on_each_member's_sign": {"agree": 0, "disagree": 0, "too_close_to_tell": 5}, "on_each_pair's_order": {"agree": 0, "disagree": 0, "too_close_to_tell": 10}, "mean_difference": -0.002, "mean_absolute_difference_as_percent_of_the_mean_size": null, "mean_absolute_difference_in_changes_between_members_as_percent_of_their_mean_size": null}, "PBEsol against r²SCAN+rVV10": {"on_each_member's_sign": {"agree": 0, "disagree": 0, "too_close_to_tell": 5}, "on_each_pair's_order": {"agree": 0, "disagree": 0, "too_close_to_tell": 10}, "mean_difference": -0.006, "mean_absolute_difference_as_percent_of_the_mean_size": null, "mean_absolute_difference_in_changes_between_members_as_percent_of_their_mean_size": null}, "LDA against r²SCAN+rVV10": {"on_each_member's_sign": {"agree": 0, "disagree": 0, "too_close_to_tell": 5}, "on_each_pair's_order": {"agree": 0, "disagree": 0, "too_close_to_tell": 10}, "mean_difference": -0.004, "mean_absolute_difference_as_percent_of_the_mean_size": null, "mean_absolute_difference_in_changes_between_members_as_percent_of_their_mean_size": null}}}]}